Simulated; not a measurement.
{"formula": "V3Sn", "space_group": "Pm-3n", "property": "relaxed structure and ground state", "method": {"name": "PBE0", "program": "dft", "in_general": "The crystal is relaxed with density functional theory in a plane-wave PAW code, using PBE0, a hybrid functional with a quarter of exact exchange, with spin. DFT starts from a learned potential's guess (PET-MAD or PET-OMat) where that lies near the starting structure, and from the starting structure too where the guess goes far. A few collinear magnetic orders are tried wherever a moment survives, and the relaxation keeps the starting symmetry unless such an order lowers it. All this is at 0 K, for perfectly ordered crystals, without zero-point energy, spin–orbit coupling, a Hubbard U or long-range dispersion forces. Here r²SCAN relaxes each crystal first and searches its magnetic orders. PBE0 then relaxes it again on a coarser k-mesh, and its energy is corrected to the usual mesh by the change that r²SCAN shows between the two. In HSE06, where we tested it, that leaves an error of about 2 meV per atom in an insulator, and up to 20 in a metal. Where both functionals give a crystal no moments and a gap of over 0.15 eV, and r²SCAN shows that the coarser mesh displaces its structure, that is corrected in the same way."}, "caution": "Some of these results are doubtful; see the notes after them.", "structure": {"cell": {"a": 5.088}, "sites": [["V", "6c", 0.25, 0, 0.5], ["Sn", "2a", 0, 0, 0]], "relaxed_in": "PBE0", "starting_structure": "a measured one from the Crystallography Open Database", "before_relaxation": {"space_group": "Pm-3n", "cell": {"a": 4.97}, "sites": [["V", "6c", 0.25, 0, 0.5], ["Sn", "2a", 0, 0, 0]]}}, "values": {"volume_Å3_per_atom": 16.46, "density_g_per_cm3": 6.85, "formation_energy_eV_per_atom": -0.471, "band_gap_eV": 0.69, "least_direct_gap_eV": 0.96, "magnetic_order": "antiferromagnetic", "net_spin_moment_μB_per_formula_unit": 0.0, "largest_atomic_spin_moment_μB": 1.99}, "measured": ["Measured at an unlisted temperature: a = 4.970 Å (Kanematsu, Transactions of the Japan Institute of Metals, 1986; COD 1540204). The relaxed volume is 7.3% larger."], "notes_on_the_results": {"notes": ["Relaxed V₃Sn: space group Pm-3n, 8 atoms in the primitive cell, 16.46 Å³ per atom, 6.85 g/cm³", "Neighbours: V has 10 V (2 at 2.54 and 8 at 3.12 Å) and 4 Sn at 2.84 Å. Sn has 12 V at 2.84 Å [icosahedron].", "Formation energy: −0.471 eV per atom, from bcc V (space group Im-3m, ferromagnetic in the lowest state that our search found in PBE0, unlike the real metal) and grey Sn (space group Fd-3m).", "Magnetism: antiferromagnetic, with no net moment. Spins are opposed in all of the V–V pairs at 2.54 Å and in half at 3.12 Å. The spins form alternating (111) layers, 1.5 Å apart. The moments within atomic spheres, whose radii are about 0.4 of each atom's shortest bond and so grow with it, are V ±1.99 μB. This order is the lowest that a search in r²SCAN found from 18 collinear starts. PBE0 didn't give both parallel and opposed spins in states that can be compared, so no energy between orders is given. In r²SCAN itself, the best order with opposed spins lies 56 meV per V below the state without moments.", "This order shifts atoms by up to 0.03 Å, which is averaged out in the structure above.", "PBE0 began from r²SCAN's result, and ran on a coarser k-mesh. r²SCAN makes this crystal a metal, unlike PBE0, so it can't correct the energy for that mesh, which may leave it off by a few meV per atom.", "r²SCAN had relaxed the crystal to 15.87 Å³ per atom.", "Band gap (PBE0): 0.69 eV, indirect, from a point near k = (0.2, 0.2, 0.2) to a point near k = (0.46, 0.46, 0.46). The least direct gap is 0.96 eV, at a point near k = (0.21, 0.21, 0.21). Here k is in the reciprocal axes of the conventional cell. On this structure r²SCAN has no gap."]}, "run_times": {"this_calculation": ["r²SCAN single point, 19 runs: from 5 s (8 atoms, 256 k-points, light settings) to 56 s (8 atoms, 686 k-points, spin-polarised) on 4 vCPUs (AMD EPYC), summing to 5.6 min.", "r²SCAN single point, 5 runs (16 atoms, 128 k-points, spin-polarised, light settings): 6 to 15 s each on 16 vCPUs, summing to 41 s.", "r²SCAN relaxation, 4 runs (8 atoms, spin-polarised): from 9 s (500 k-points, 4 steps) to 25 s (256 k-points, 7 steps) on 16 vCPUs, summing to 55 s.", "PBE0 single point, 2 runs (8 atoms, spin-polarised): 47 s (108 k-points) and 54 s (5×5×5 k-mesh) on 16 vCPUs.", "PBE0 single point, 3 runs (8 atoms): from 28 s (5×5×5 k-mesh) to 3.6 min (5×5×5 k-mesh, spin-polarised) on 16 vCPUs, summing to 7.5 min.", "PBE0 relaxation (8 atoms, 5×5×5 k-mesh, spin-polarised, 6 steps): 3.0 min on 16 vCPUs (Intel Xeon).", "r²SCAN single point with band energies, 3 runs (8 atoms, 686 k-points, spin-polarised): from 17 s (bands at 182 k-points) to 49 s (bands at 570 k-points) on 16 vCPUs, summing to 84 s.", "PBE0 single point with band energies, 3 runs (8 atoms, 108 k-points, spin-polarised): from 68 s (bands at 8 k-points) to 2.4 min (bands at 12 k-points) on 16 vCPUs (Intel Xeon), summing to 4.9 min.", "Together these used 5.7 vCPU-hours."]}}